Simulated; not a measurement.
{"formula": "Th3VN6", "space_group": "Cmc2_1", "property": "magnetic ground state among collinear orders", "method": {"name": "r²SCAN", "program": "dft", "known_error": "On metals with no moment on V to Ni or in an f shell in our tests, it told rightly whether a magnet has a net moment or is an antiferromagnet in 4 of 7, gave moments to 7 of 18 that have no magnetic order, and made weak magnets' moments several times too large. Its competing phases and elements may have used any of our builds. Put on one zero, their energies agreed within 0.13 meV per atom in nine of ten, but about one magnetic run in fifty ended in another state."}, "notes": ["The moments are spins alone, and a site's is that within a sphere whose radius is about 0.4 of its atom's shortest bond.", "A label such as N1 counts that element's sites, in the structure's order.", "The values with spin–orbit coupling rest on a further run, with no atom moved and the spins started along c. All the others leave it out."], "caution": "Some of these results are doubtful; see the notes after them.", "values": {"magnetic_order": "ferromagnetic", "kind_of_order_is_decided_in_this_method": true, "net_moment_μB_per_formula_unit": 1.0, "magnetisation_T": 0.074, "site_moments_μB": {"N1": 0.09, "N2": 0.04, "N3": 0.05, "N4": 0.32}, "spin_polarisation_at_fermi_level_percent": -83, "with_spin_orbit": {"sizes_of_spin_moments_μB": {"N": {"from": 0.04, "to": 0.3}}, "net_spin_moment_μB_per_formula_unit": 0.93}, "without_it_on_the_same_k_points": {"sizes_of_spin_moments_μB": {"N": {"from": 0.04, "to": 0.32}}, "net_spin_moment_μB_per_formula_unit": 0.99}, "list_of_orders": [{"order": "parallel spins", "energy_meV_per_magnetic_atom": 0}, {"order": "spins opposed in none of the N4–N4 pairs at 3.01 Å, none at 5.55 Å and half at 6.21 Å", "energy_meV_per_magnetic_atom": 3.8}, {"order": "spins opposed in none of the N4–N4 pairs at 3.01 Å, none at 5.55 Å and all at 6.21 Å", "energy_meV_per_magnetic_atom": 3.9}, {"order": "spins opposed in all of the N4–N4 pairs at 3.01 Å, none at 5.55 Å and all at 6.21 Å", "energy_meV_per_magnetic_atom": 8.8}]}, "structure": {"cell": {"a": 9.461, "b": 11.923, "c": 5.553}, "sites": [["Th", "4a", 0, 0.108, 0], ["Th", "8b", 0.1942, 0.3901, 0.0293], ["V", "4a", 0, 0.3043, 0.5742], ["N", "4a", 0, 0.2903, 0.2402], ["N", "4a", 0, 0.4416, 0.6989], ["N", "8b", 0.1461, 0.2399, 0.7288], ["N", "8b", 0.159, 0.0091, 0.2709]], "relaxed_in": "r²SCAN", "starting_structure": "a calculated one from the Alexandria database"}, "ground_state": {"method": "r²SCAN", "program": "dft", "energy_above_hull_meV_per_atom": 8}, "notes_on_the_results": {"notes": ["By their coarse meshes of k-points, the list's energies can be several meV off.", "The polarisation is averaged over about 0.1 eV, and is negative since it favours the minority spin.", "DFT often gives a metal weak moments that the real one lacks, so this one's may not be real.", "This is the lowest state found from 17 collinear starts. The list's distances and energies, per magnetic atom, are from rougher runs with fewer k-points, on the structure relaxed from parallel spins. With the full k-points, and relaxed only where that promised a gain, the best other state lies 4.4 meV per magnetic atom higher. The list leaves out further states, from +9.5 up. The atoms that count as magnetic here are 1/3 of the N.", "The majority spin has a gap of 2.81 eV, with the Fermi level within 0.05 eV of its lower edge."]}}